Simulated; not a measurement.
{"formula": "AuP", "space_group": "Imma", "property": "Seebeck coefficient against doping and temperature", "of": {"carriers": "electrons"}, "method": {"name": "Boltzmann equation at a constant relaxation time, on r²SCAN's bands with spin–orbit coupling", "program": "The DFT code and BoltzTraP2 26.3.1", "known_error": "In our tests on 18 doped crystals with gaps under 1 eV in r²SCAN, it missed 76 measured coefficients by 24 μV/K in the median, and nine in ten by under 100."}, "notes": ["BoltzTraP2 interpolated the bands from 579 k-points that symmetry leaves distinct, and misses further points near the edges by about 1 meV.", "Each mass is that of one parabolic band with as many electrons and the same conductivity or Seebeck coefficient. Those are of the electrons alone, and count the undoped crystal's own among them.", "The values without an axis are for grains of all orientations side by side.", "While one sign of carrier conducts, the coefficient depends on how the relaxation time changes with energy, and not on its length. The second set of values has scattering in proportion to the density of states, which in doped crystals missed measurements by more, nearly always falling short, and sometimes had the wrong sign.", "Doping only moves the Fermi level in the static crystal's bands, which is crude at 10²¹ per cm³. Phonon drag and polarons are left out, and whether the crystal can be so doped or so heated isn't calculated."], "caution": "Some of these results are doubtful; see the notes after them.", "structure": {"cell": {"a": 3.28, "b": 8.631, "c": 6.446}, "sites": [["Au", "4a", 0, 0, 0], ["P", "4e", 0, 0.25, 0.136]], "relaxed_in": "r²SCAN", "starting_structure": "a calculated one from the Alexandria database"}, "values": {"net_doping_per_cm3": [1e+18, 1e+19, 1e+20, 1e+21], "seebeck_coefficient_microvolt_per_K": {"300 K": [-369, -183, -57, null], "600 K": [-464, -272, -116, null], "900 K": [-328, -331, -168, null]}, "seebeck_coefficient_with_scattering_by_density_of_states_microvolt_per_K": {"300 K": [-318, -139, -27, null], "600 K": [-406, -215, -58, null], "900 K": [-406, -263, -92, null]}, "seebeck_coefficient_by_axis_microvolt_per_K": {"a": {"300 K": [-370, -184, -57, null], "600 K": [-463, -271, -112, null], "900 K": [-241, -324, -161, null]}, "b": {"300 K": [-368, -182, -56, null], "600 K": [-462, -270, -113, null], "900 K": [-424, -330, -163, null]}, "c": {"300 K": [-370, -183, -60, null], "600 K": [-470, -278, -132, null], "900 K": [-358, -351, -193, null]}}, "conductivity_over_relaxation_time_1e18_per_ohm_m_s": {"300 K": [0.13, 1.2, 11, null], "600 K": [0.12, 1.2, 11, null], "900 K": [0.22, 1.1, 10, null]}, "conductivity_over_relaxation_time_by_axis_1e18_per_ohm_m_s": {"a": {"300 K": [0.16, 1.6, 14, null], "600 K": [0.15, 1.5, 14, null], "900 K": [0.3, 1.4, 13, null]}, "b": {"300 K": [0.16, 1.5, 14, null], "600 K": [0.15, 1.4, 13, null], "900 K": [0.24, 1.4, 13, null]}, "c": {"300 K": [0.058, 0.57, 5.1, null], "600 K": [0.055, 0.55, 5.3, null], "900 K": [0.11, 0.56, 5.6, null]}}, "undoped_seebeck_coefficient_microvolt_per_K": {"600 K": -282, "900 K": -198}, "undoped_seebeck_coefficient_with_scattering_by_density_of_states_microvolt_per_K": {"600 K": -647, "900 K": -432}, "undoped_seebeck_coefficient_by_axis_microvolt_per_K": {"a": {"600 K": -85, "900 K": -59}, "b": {"600 K": -561, "900 K": -387}, "c": {"600 K": -326, "900 K": -236}}, "undoped_conductivity_over_relaxation_time_1e18_per_ohm_m_s": {"600 K": 0.0075, "900 K": 0.16}, "undoped_conductivity_over_relaxation_time_by_axis_1e18_per_ohm_m_s": {"a": {"600 K": 0.011, "900 K": 0.25}, "b": {"600 K": 0.0076, "900 K": 0.17}, "c": {"600 K": 0.0034, "900 K": 0.078}}, "undoped_carriers_of_each_sign_per_cm3": {"600 K": 4.7e+16, "900 K": 1.1e+18}, "fermi_level_above_the_conduction_band_bottom_eV": {"300 K": [-0.04, 0.03, 0.19, null], "600 K": [-0.15, -0.02, 0.17, null], "900 K": [-0.23, -0.09, 0.14, null]}, "conductivity_mass_in_electron_masses": {"300 K": [0.23, 0.23, 0.26, null], "600 K": [0.24, 0.24, 0.26, null], "900 K": [0.25, 0.25, 0.27, null]}, "seebeck_mass_in_electron_masses": {"300 K": [0.38, 0.38, 0.42, null], "600 K": [0.4, 0.41, 0.46, null], "900 K": [0.45, 0.46, 0.52, null]}, "highest_power_factor_over_relaxation_time_1e10_W_per_m_K2_s": {"300 K": 5.2, "600 K": 22, "900 K": 50}, "doping_at_that_power_factor_per_cm3": {"300 K": 4e+20, "600 K": 7e+20, "900 K": 7e+20}, "seebeck_coefficient_at_that_power_factor_microvolt_per_K": {"300 K": -36, "600 K": -59, "900 K": -87}, "with_a_coefficient_of_at_least_100_microvolt_per_K": {"highest_power_factor_over_relaxation_time_1e10_W_per_m_K2_s": {"300 K": 4.4, "600 K": 15, "900 K": 44}, "doping_at_that_power_factor_per_cm3": {"300 K": 2e+19, "600 K": 1e+20, "900 K": 5e+20}, "seebeck_coefficient_at_that_power_factor_microvolt_per_K": {"300 K": -130, "600 K": -100, "900 K": -100}}, "gap_of_these_bands_eV": 0.79}, "ground_state": {"method": "r²SCAN", "program": "dft", "energy_above_hull_meV_per_atom": 0, "magnetic_order": "none"}, "notes_on_the_results": {"notes": ["The undoped crystal's own electrons and holes change the coefficient by 10 μV/K or more up to 10¹⁸ per cm³ at 900 K, and the second set's often at heavier doping and lower temperature too. Those values hang on the gap, and on giving electrons and holes the same relaxation time. r²SCAN usually makes a gap too narrow. HSE06 gives these bands a gap of 1.19 eV.", "The bands have a gap of 0.79 eV, against a gap of 0.75 eV without spin–orbit coupling.", "Within 0.3 eV of their bottom, the conduction bands have minima at a point near k = (0.42, 0, 0.01) (2 valleys) and at a point near k = (0, 0.5, 0) (2 valleys, 0.26 eV higher). Here k is in the reciprocal axes of the conventional cell. Valleys with a barrier of under 15 meV between them count as one.", "The undoped values hang on the gap, and the coefficient above all on the assumption that electrons and holes have the same relaxation time. At 600 K they hold only for a perfect crystal, since a real one's defects can outnumber so few carriers. At 300 K the gap is too wide for the sums to give them.", "A null Seebeck coefficient at one doping is where the Fermi level would lie over 0.5 eV beyond the gap, which wasn't calculated.", "The highest power factor is sought among the dopings of 10¹⁷ to 10²¹ per cm³ that give the coefficient the carriers' own sign, and leave the Fermi level within 0.5 eV of the gap. At 600 and 900 K it is still rising at one of those limits. At 300, 600 and 900 K its coefficient is under 100 μV/K in size, so the carriers' own conduction of heat would leave a poor thermoelectric.", "The remaining notes are on the crystal's structure and ground state.", "At its size, the gap in r²SCAN is typically 20 to 40% too narrow, by our tests, and can be under half the real one."]}, "run_times": {"this_property": ["r²SCAN+SOC single point with band energies, 3 runs (4 atoms, 288 k-points): from 8 s (bands at 78 k-points) to 12 s (bands at 257 k-points) on 16 vCPUs (AMD EPYC), summing to 31 s.", "r²SCAN+SOC single point with band energies (4 atoms, 288 k-points, bands at 30 k-points): 15 s on 4 vCPUs (Intel Xeon).", "BoltzTraP2, band interpolation and Boltzmann transport (4 atoms, 3 bands, 579 irreducible k-points): 29 s on 4 vCPUs (Intel Xeon).", "BoltzTraP2, band interpolation and search for valleys (4 atoms, 3 bands, 579 irreducible k-points): 27 s on 4 vCPUs (Intel Xeon).", "Together these used 13 vCPU-minutes."]}}